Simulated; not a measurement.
{"material": "HfGa₃ on 3C-SiC(110)", "family": "contacts to silicon carbide", "design": {"semiconductor": "3C-SiC", "face": "(110)", "contact": "HfGa3"}, "name": "HfGa₃ on 3C-SiC(110)", "semiconductor": "3C-SiC", "semiconductor_face": "(110)", "contact": "HfGa3", "contact_structure": "relaxed from COD 1522705", "contact_space_group": "I4/mmm", "spin": "none, so any magnetic order is left out", "terminating_element": null, "segregated_element": null, "method": "Periodic cells of alternating semiconductor and contact, each with two interfaces and its own orientation of the contact, which takes the strain. The learned potential PET-MAD chose each cell's endings and arrangement. Our DFT code then relaxed all but the semiconductor's middle in r²SCAN (PAW, 480 eV). A barrier joins r²SCAN's Fermi level to the bulk's HSE06 band edges through the electrostatic potential in that middle, with spin–orbit coupling in the valence edge. It and the interface energy are means of the cell's two interfaces. The interface energy is against the bulk semiconductor and the strained contact, whose strain energy is the learned potential's, at the chemical potentials given, which are in the middle of any range that is left free, and against the pure element for any added atoms. That with no reservoir has each cell at the potentials that favour it least, of those that the two crystals allow. A relaxation has settled once its forces are under 0.12 eV/Å and the next step promises under 0.03 eV, or once they are under 0.35 eV/Å and two steps have gained under 0.03 eV.", "check_against_measurements": {"summary": "This method failed its comparison with measurements on such contacts. Against 8 published barriers of cleanly laid or reacted contacts on bare 6H-SiC, it was 0.39 eV off (root mean square), and 0.18 eV too high on average. Seven more, on oxygen-covered 3C-SiC, were 0.71 eV too low. Over all 15, the difference between two contacts was 0.51 eV off, which is worse than the 0.41 eV of predicting none, and had the right sign in only 12 of 23 pairs that differ by 0.2 eV or more. Most compounds, and interface energies, are unchecked. The calculated gaps are 0.11 to 0.14 eV under the measured ones in Hara's thesis (Kyoto University). So these values are this method's, and aren't known to be a real contact's.", "properties": {}}, "notes": ["with one cell, the barrier is that of the arrangement found, and another search could give a different one", "every interface is clean and at 0 K; the search lets the outer 3 to 4 Å of each crystal mix, which for a reactive metal can take up most or all of the contact, as that may be only 11 Å thick", "the search is short and can miss the lowest arrangement, and the barriers have no image lowering or band bending", "the k-mesh is shifted to leave out the zone's centre, so states at a band's very edge aren't sampled; a negative barrier means that the Fermi level lies in the band, and its size is rough", "VASP supplied the band edges' small steps from the k-mesh to the true extrema, and the spin–orbit shift"], "electron_barrier_eV": 0.69, "hole_barrier_eV": 1.54, "hse06_band_gap_eV": 2.22, "interface_energy_J_per_m2": 2.17, "interface_energy_with_no_reservoir_J_per_m2": 2.41, "values_are": "means over the cells", "cells_without_a_result": 0, "barrier_standard_error_eV": 0.27, "barrier_standard_error_is": "from the 0.27 eV by which such a contact's cells usually scatter", "chemical_potentials_against_the_elements_eV": {"Si": -0.36, "C": -0.36, "Hf": -0.82, "Ga": -0.28}, "cells": [{"contact_face": "(103)", "contact_strains_percent": [1.7, -6.9], "area_angstrom2": 53.6, "formula": "C48Ga33Hf13Si48", "electron_barrier_eV": 0.69, "hole_barrier_eV": 1.54, "interface_energy_J_per_m2": 2.17, "rough_electron_barriers_at_the_semiconductors_upper_and_lower_faces_from_the_field_in_its_middle_eV": [0.55, 0.83], "k_mesh": [4, 4, 1], "largest_force_eV_per_angstrom": 0.045, "relaxation_settled": true, "thickest_mixed_layer_angstrom": 0.0, "contact_atoms": 46, "contact_atoms_over_3.6_angstrom_from_the_semiconductors": 32, "structure_from_the_learned_potential": {"lattice_angstrom": [[6.157, 4.354, 0.0], [-6.157, 4.354, 0.0], [-5.288, 0.56, 33.326]], "species": ["Hf", "Hf", "Ga", "Ga", "Ga", "Ga", "Ga", "Hf", "Ga", "Hf", "Ga", "C", "Si", "C", "Si", "C", "Si", "C", "Si", "Si", "Si", "C", "C", "C", "Si", "C", "Si", "Si", "C", "Si", "C", "Si", "C", "Si", "C", "Si", "C", "Si", "C", "Si", "C", "Si", "C", "Si", "C", "Si", "C", "Si", "C", "Si", "C", "Si", "C", "Si", "C", "Si", "C", "Si", "C", "Si", "C", "Si", "C", "Si", "C", "Si", "C", "Si", "C", "Si", "C", "Si", "C", "Si", "C", "Si", "C", "Si", "C", "Si", "C", "Si", "C", "Si", "C", "Si", "C", "Si", "C", "Si", "C", "C", "C", "Si", "Si", "C", "Si", "Si", "C", "Si", "C", "Si", "Si", "C", "C", "Si", "C", "Ga", "Ga", "Hf", "Hf", "Hf", "Ga", "Ga", "Ga", "Ga", "Ga", "Ga", "Hf", "Hf", "Ga", "Ga", "Ga", "Ga", "Ga", "Ga", "Hf", "Hf", "Ga", "Ga", "Ga", "Ga", "Ga", "Ga", "Hf", "Hf", "Ga", "Ga", "Ga", "Ga", "Ga", "Ga"], "cartesian_positions_angstrom": [[2.157, 2.514, -12.767], [5.17, 4.583, -12.712], [-2.335, 4.53, -12.203], [0.884, 6.89, -12.095], [-0.41, 2.599, -11.713], [-1.529, 6.588, -11.128], [-4.512, 4.934, -10.779], [-2.951, 2.319, -10.534], [2.949, 3.95, -10.429], [0.299, 4.732, -10.291], [5.43, 4.704, -9.849], [-3.072, 3.203, -8.53], [1.522, 2.161, -8.486], [3.075, 3.183, -8.48], [-1.513, 6.548, -8.47], [0.063, 3.329, -8.476], [1.439, 6.605, -8.462], [-0.073, 7.702, -8.407], [-1.44, 2.261, -8.331], [-3.079, 4.324, -6.997], [3.07, 4.355, -6.977], [-1.539, 5.409, -6.953], [-4.618, 5.416, -6.946], [1.538, 5.467, -6.929], [0.024, 4.364, -6.936], [-1.542, 1.094, -6.876], [-0.013, 0.013, -6.881], [1.544, 6.536, -5.382], [0.006, 3.266, -5.39], [-1.547, 6.523, -5.401], [-3.081, 3.276, -5.402], [-1.545, 2.191, -5.365], [3.077, 3.271, -5.411], [1.547, 2.174, -5.402], [-0.004, 7.609, -5.37], [-3.079, 4.354, -3.848], [1.539, 5.442, -3.848], [0.0, 0.0, -3.848], [-1.539, 5.442, -3.848], [0.0, 4.354, -3.848], [-1.539, 1.088, -3.848], [3.079, 4.354, -3.848], [1.539, 1.088, -3.848], [-1.539, 6.531, -2.309], [-3.079, 3.265, -2.309], [1.539, 2.177, -2.309], [0.0, 7.619, -2.309], [1.539, 6.531, -2.309], [0.0, 3.265, -2.309], [-1.539, 2.177, -2.309], [3.079, 3.265, -2.309], [-6.157, 4.354, -0.77], [-1.539, 5.442, -0.77], [3.079, 4.354, -0.77], [1.539, 1.088, -0.77], [-3.079, 4.354, -0.77], [1.539, 5.442, -0.77], [0.0, 4.354, -0.77], [-1.539, 1.088, -0.77], [1.539, 2.177, 0.77], [0.0, 7.619, 0.77], [-1.539, 2.177, 0.77], [3.079, 3.265, 0.77], [-1.539, 6.531, 0.77], [-3.079, 3.265, 0.77], [1.539, 6.531, 0.77], [0.0, 3.265, 0.77], [3.079, 4.354, 2.309], [1.539, 1.088, 2.309], [0.0, 4.354, 2.309], [-1.539, 1.088, 2.309], [-6.157, 4.354, 2.309], [-1.539, 5.442, 2.309], [-3.079, 4.354, 2.309], [1.539, 5.442, 2.309], [-1.539, 2.177, 3.848], [3.079, 3.265, 3.848], [1.539, 6.531, 3.848], [0.0, 3.265, 3.848], [1.539, 2.177, 3.848], [0.0, 7.619, 3.848], [-1.539, 6.531, 3.848], [-3.079, 3.265, 3.848], [0.001, 4.363, 5.362], [-1.546, 1.084, 5.381], [-3.089, 4.356, 5.412], [1.547, 5.443, 5.393], [3.081, 4.35, 5.371], [-4.62, 5.449, 5.419], [0.007, -0.003, 5.397], [-1.539, 5.437, 5.392], [-0.028, 3.258, 6.855], [3.106, 3.25, 6.88], [-1.555, 2.194, 6.903], [-1.531, 6.524, 6.939], [0.028, 7.592, 6.949], [1.531, 2.201, 6.971], [1.55, 6.474, 6.976], [-3.104, 3.274, 7.003], [-0.123, 4.324, 8.374], [-1.509, 1.14, 8.414], [3.23, 4.33, 8.416], [-0.012, 0.047, 8.435], [1.55, 5.239, 8.457], [-1.543, 5.504, 8.508], [-3.102, 4.478, 8.515], [1.504, 1.204, 8.585], [-0.935, 2.306, 9.998], [1.258, 6.412, 10.044], [1.575, 3.354, 10.17], [-1.624, 6.727, 10.446], [-4.803, 4.665, 10.806], [-2.957, 2.56, 11.566], [0.029, 4.886, 11.74], [4.932, 4.587, 11.925], [2.315, 2.232, 12.426], [-2.28, 4.71, 12.671], [0.739, 7.008, 12.827], [-0.496, 2.55, 13.077], [2.512, 4.746, 13.265], [-4.921, 4.813, 13.999], [-1.759, 7.027, 14.013], [-2.999, 2.64, 14.485], [0.087, 4.736, 14.574], [4.958, 4.928, 15.096], [1.906, 2.703, 15.164], [-2.446, 4.895, 15.727], [0.626, 7.074, 15.74], [-0.643, 2.774, 16.341], [2.465, 4.961, 16.322], [-4.902, 4.922, 17.022], [-1.847, 7.127, 16.961], [-3.102, 2.805, 17.562], [-0.012, 5.008, 17.589], [1.797, 2.886, 18.125], [4.869, 5.037, 18.132], [-2.542, 5.05, 18.731], [0.558, 7.236, 18.772], [-0.674, 2.925, 19.333], [2.426, 5.079, 19.488], [-4.976, 5.193, 19.938], [-1.952, 7.229, 19.887]]}, "structure_relaxed_in_r2scan": {"lattice_angstrom": [[6.157, 4.354, 0.0], [-6.157, 4.354, 0.0], [-5.265, 0.668, 33.362]], "species": ["Hf", "Hf", "Ga", "Ga", "Ga", "Ga", "Ga", "Hf", "Ga", "Hf", "Ga", "C", "Si", "C", "Si", "C", "Si", "C", "Si", "Si", "Si", "C", "C", "C", "Si", "C", "Si", "Si", "C", "Si", "C", "Si", "C", "Si", "C", "Si", "C", "Si", "C", "Si", "C", "Si", "C", "Si", "C", "Si", "C", "Si", "C", "Si", "C", "Si", "C", "Si", "C", "Si", "C", "Si", "C", "Si", "C", "Si", "C", "Si", "C", "Si", "C", "Si", "C", "Si", "C", "Si", "C", "Si", "C", "Si", "C", "Si", "C", "Si", "C", "Si", "C", "Si", "C", "Si", "C", "Si", "C", "Si", "C", "C", "C", "Si", "Si", "C", "Si", "Si", "C", "Si", "C", "Si", "Si", "C", "C", "Si", "C", "Ga", "Ga", "Hf", "Hf", "Hf", "Ga", "Ga", "Ga", "Ga", "Ga", "Ga", "Hf", "Hf", "Ga", "Ga", "Ga", "Ga", "Ga", "Ga", "Hf", "Hf", "Ga", "Ga", "Ga", "Ga", "Ga", "Ga", "Hf", "Hf", "Ga", "Ga", "Ga", "Ga", "Ga", "Ga"], "cartesian_positions_angstrom": [[2.151, 2.562, -12.807], [5.119, 4.547, -12.672], [-2.428, 4.519, -12.194], [0.856, 6.818, -12.146], [-0.453, 2.628, -11.804], [-1.521, 6.562, -11.128], [-4.563, 5.308, -10.716], [-2.966, 2.288, -10.548], [2.958, 3.932, -10.42], [0.284, 4.669, -10.251], [5.477, 4.639, -9.886], [-3.08, 3.202, -8.547], [1.532, 2.169, -8.461], [3.086, 3.187, -8.473], [-1.499, 6.548, -8.456], [0.054, 3.32, -8.47], [1.432, 6.592, -8.466], [-0.071, 7.713, -8.396], [-1.447, 2.236, -8.376], [-3.08, 4.314, -6.993], [3.075, 4.364, -6.972], [-1.537, 5.401, -6.951], [-4.614, 5.419, -6.933], [1.534, 5.462, -6.926], [0.025, 4.359, -6.926], [-1.542, 1.104, -6.882], [-0.014, 0.023, -6.876], [1.545, 6.537, -5.384], [0.006, 3.262, -5.385], [-1.545, 6.524, -5.402], [-3.08, 3.275, -5.398], [-1.546, 2.191, -5.367], [3.08, 3.273, -5.408], [1.55, 2.176, -5.395], [-0.002, 7.61, -5.37], [-3.079, 4.354, -3.848], [1.539, 5.442, -3.848], [0.0, 0.0, -3.848], [-1.539, 5.442, -3.848], [0.0, 4.354, -3.848], [-1.539, 1.088, -3.848], [3.079, 4.354, -3.848], [1.539, 1.088, -3.848], [-1.539, 6.531, -2.309], [-3.079, 3.265, -2.309], [1.539, 2.177, -2.309], [0.0, 7.619, -2.309], [1.539, 6.531, -2.309], [0.0, 3.265, -2.309], [-1.539, 2.177, -2.309], [3.079, 3.265, -2.309], [-6.157, 4.354, -0.77], [-1.539, 5.442, -0.77], [3.079, 4.354, -0.77], [1.539, 1.088, -0.77], [-3.079, 4.354, -0.77], [1.539, 5.442, -0.77], [0.0, 4.354, -0.77], [-1.539, 1.088, -0.77], [1.539, 2.177, 0.77], [0.0, 7.619, 0.77], [-1.539, 2.177, 0.77], [3.079, 3.265, 0.77], [-1.539, 6.531, 0.77], [-3.079, 3.265, 0.77], [1.539, 6.531, 0.77], [0.0, 3.265, 0.77], [3.079, 4.354, 2.309], [1.539, 1.088, 2.309], [0.0, 4.354, 2.309], [-1.539, 1.088, 2.309], [-6.157, 4.354, 2.309], [-1.539, 5.442, 2.309], [-3.079, 4.354, 2.309], [1.539, 5.442, 2.309], [-1.539, 2.177, 3.848], [3.079, 3.265, 3.848], [1.539, 6.531, 3.848], [0.0, 3.265, 3.848], [1.539, 2.177, 3.848], [0.0, 7.619, 3.848], [-1.539, 6.531, 3.848], [-3.079, 3.265, 3.848], [-0.001, 4.359, 5.361], [-1.545, 1.082, 5.381], [-3.09, 4.352, 5.412], [1.545, 5.441, 5.396], [3.081, 4.347, 5.373], [-4.62, 5.447, 5.418], [0.008, -0.006, 5.398], [-1.539, 5.435, 5.387], [-0.027, 3.263, 6.858], [3.105, 3.252, 6.884], [-1.551, 2.191, 6.901], [-1.535, 6.523, 6.925], [0.026, 7.588, 6.948], [1.532, 2.2, 6.968], [1.551, 6.471, 6.978], [-3.104, 3.268, 7.004], [-0.127, 4.318, 8.388], [-1.508, 1.14, 8.414], [3.237, 4.32, 8.425], [-0.023, 0.033, 8.442], [1.556, 5.218, 8.484], [-1.546, 5.502, 8.495], [-3.103, 4.476, 8.519], [1.5, 1.206, 8.587], [-0.937, 2.266, 10.014], [1.265, 6.38, 10.09], [1.564, 3.37, 10.176], [-1.634, 6.658, 10.436], [-4.822, 4.667, 10.775], [-2.932, 2.61, 11.564], [0.069, 4.892, 11.766], [4.937, 4.545, 11.911], [2.337, 2.239, 12.436], [-2.227, 4.742, 12.665], [0.717, 7.035, 12.816], [-0.48, 2.532, 12.993], [2.521, 4.785, 13.23], [-4.965, 4.848, 13.988], [-1.761, 7.072, 14.03], [-2.981, 2.693, 14.449], [0.063, 4.749, 14.538], [4.961, 4.981, 15.114], [1.874, 2.75, 15.17], [-2.451, 4.942, 15.736], [0.644, 7.114, 15.713], [-0.659, 2.829, 16.384], [2.478, 5.013, 16.307], [-4.924, 4.962, 17.024], [-1.834, 7.171, 16.954], [-3.089, 2.87, 17.556], [0.008, 5.062, 17.586], [1.8, 2.956, 18.095], [4.82, 5.087, 18.142], [-2.5, 5.124, 18.683], [0.526, 7.294, 18.767], [-0.628, 2.943, 19.406], [2.389, 5.175, 19.499], [-4.972, 5.272, 19.896], [-1.949, 7.28, 19.933]]}}], "notes_on_the_results": {"notes": ["the search could add or remove atoms at the chemical potentials given, as if from a reservoir, and the interface energy includes what that gained; had the two crystals been their only source, with pure elements left over, the same cells would give 2.41 J/m², or less if those elements reacted in turn"]}, "run_times": ["structure search with the learned potential PET-MAD (142 atoms): 773 s on 16 vCPUs (AMD EPYC).", "r²SCAN relaxation in our DFT code (142 atoms): 117 s on 16 vCPUs (Intel Xeon).", "r²SCAN single point in our DFT code (142 atoms): 514 s on 16 vCPUs (Intel Xeon)."]}